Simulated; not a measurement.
{"material": "A free film of wurtzite (P6₃mc) AlN with (11-20) faces, 10 layers of cations thick, at its crystal's own lattice, with 4 × (H2O taken up) on each face of the cell", "series": ["A free film of wurtzite (P6₃mc) AlN with (11-20) faces, 10 layers of cations thick, at its crystal's own lattice, with both faces ended alike. What changes is the ending.", "A free film of a compound in the phase wurtzite (P6₃mc) with (11-20) faces, 10 layers of cations thick, at its crystal's own lattice, with 4 × (H2O taken up) on each face of the cell. What changes is the compound.", "A free film of wurtzite (P6₃mc) AlN with (11-20) faces, 10 layers of cations thick, at its crystal's own lattice, with n × (H2O taken up) on each face of the cell. What changes is the number n."], "method": "Plane-wave PAW DFT in VASP 6.6.1, with static nuclei and a 600 eV cutoff, on a neutral periodic film of Al20N20H16O8 with 14 Å of vacuum and a dipole correction. It was cut from the crystal's r²SCAN+rVV10 structure (indexed on a cell of 3.102, 3.102 and 4.970 Å at 90.0°, 90.0° and 120.0°), with a face of 4.970 × 5.372 Å at 90.0°. Energies are on a 2×3 k-mesh that is shifted off Γ. Levels are on a 4×4 one with Γ, which can miss a band's edge, and so are HSE06's energies, as differences from r²SCAN+rVV10's. One-shot HSE06 is HSE06's energy and levels on r²SCAN+rVV10's orbitals, without self-consistency. There is no vibrational energy, substrate or electrode. The learned potential PET-MAD, with an electrostatic term of ours, relaxed 1293 arrangements of a face on 2 cuts of the crystal, with the inside held, and then 64 whole films. It also relaxed 6 starts made from the forms that like films take at another thickness or strain, in a smaller cell or in a like compound. With steps from PET-MAD, r²SCAN+rVV10 relaxed 8 structures, and this is the lowest that keeps the phase. The others ended +0.04, +0.37, +0.96, +1.56, +1.61, +1.63 and +1.63 eV from it. No larger cell was searched, and no other phase unless this film or a like one fell into it. Every atom was free, with no symmetry. The other functionals' values are single points on that structure and on its crystal's. By our own marks, a film keeps its phase if at most a twentieth of its middle layers' bonds break, as few are new, and as vectors they lie within 0.28 Å of the crystal's on average. A bond that moves by over 1.2 Å counts as broken.", "known_errors": ["r²SCAN+rVV10's adsorption energies of water, with no vibrations, against 10 heats measured on oxides' powders: 39% off on average (our mark is 25%), and 10 are too large in size; the changes between them are 59% off (mark 50%), and 26 of 33 go the right way. This missed our marks.", "r²SCAN+rVV10's adsorption energies of water and ammonia, with no vibrations, against 6 from thermal desorption off single faces of TiO2 and MgO: 24% off on average (our mark is 25%), and 5 are too large in size; the changes between them are 40% off (mark 50%), and 6 of 6 go the right way. This met our marks.", "r²SCAN+rVV10's surface energies with water, against 7 measured on powders: 62% off on average (our mark is 25%), and 0 are too large in size; the changes between them are 92% off (mark 50%), and 13 of 17 go the right way. This missed our marks.", "The crystals' ionisation energies in HSE06, one-shot or self-consistent, against 9 from photoemission on oxides and GaN: 7% off on average (our mark is 10%), and 3 are too large in size; the changes between them are 71% off (mark 50%), and 24 of 27 go the right way. This missed our marks.", "A search with twice the effort, from another seed, found a lower form, by over 0.02 J/m², in 3 of 34 films with an ending or moved ions that keep their phase. The largest gain was 0.09 J/m², or 8% of their mean surface energy.", "The records give the forms so found, but a film with no such start may have missed as much.", "With hydrogen on the faces, the levels depend on which of several nearly tied arrangements is lowest. In 33 of our first 94 watered films with several forms, those within 0.1 eV of each other differed by over 0.5 eV in the vacuum's step, and by up to 1.9 eV, or 30% of an ionisation energy.", "In PBEsol, Quantum ESPRESSO's energies for each area differ from VASP's by 1.1% on average, in 82 of our bare films.", "On average over the 39 of our bare AlN films that had both, one-shot HSE06 differs from self-consistent HSE06 by 0.2% in the energy for each area, +0.12 eV (+1.9%) in the ionisation energy and +0.01 eV (+0.3%) in the gap."], "doubts": ["Some of these results are doubtful; see the notes after them."], "thickness_at_the_crystal's_density_nm": 1.55, "r²SCAN+rVV10_phase": "Of the 48 bonds that its middle has as cut, it has broken 0, and it has made 0 new. As vectors they lie 0.01 Å from the crystal's. The coordination there is 4.0. So it keeps its phase.", "energies": {"about": "The film's energy over that of its crystal and the gases, for the area of its two faces, so it's their mean. The cell takes up 8 H2O, as free molecules at 0 K.", "surface_energy_J_per_m2": {"r²SCAN+rVV10": -2.843, "r²SCAN": -2.767, "PBEsol": -2.524, "LDA": -3.17, "one-shot HSE06": -2.329}, "the_compound's_usual_phase": "wurtzite (P6₃mc)", "the_film's_energy_over_that_phase's_crystal_and_the_gases_meV_per_cation": {"r²SCAN+rVV10": -473.7, "r²SCAN": -461.1, "PBEsol": -420.6, "LDA": -528.2, "one-shot HSE06": -388.1}, "coverage": "14.98 × (H2O taken up) per nm²", "energy_of_the_change_from_the_bare_film_eV": {"for": "each (H2O taken up)", "r²SCAN+rVV10": -2.327, "r²SCAN": -2.212, "PBEsol": -2.07, "LDA": -2.395, "one-shot HSE06": -1.992, "methods_agree_on_the_sign": "yes"}}, "r²SCAN+rVV10_stress": {"about": "The film's stress beyond its crystal's, as the mean of its two faces. It's positive where a face would shrink, and x is along the cell's first axis.", "surface_stress_N_per_m": {"xx": 1.0, "yy": -0.23, "xy": 0.0}}, "r²SCAN+rVV10_polarisation": {"cations'_mean_shift_against_the_anions_along_x_y_and_the_normal_A": {"in_the_crystal": [0.588, 0.0, 0.0], "in_the_film's_middle": [0.588, 0.0, 0.0]}, "about_that_shift": "The film's is the crystal's, plus the mean change in each middle cation's offset from the centre of the 5 anions that are its nearest in the unstrained crystal.", "that_shift_in_the_middle_along_the_crystal's_as_percent_of_it": 100}, "levels_eV": {"the_top's_vacuum_over_the_bottom's": {"r²SCAN+rVV10": 0.0, "r²SCAN": 0.0, "PBEsol": 0.0, "LDA": 0.0}, "about_the_edges": "Against the vacuum beside each face. The film's own edges are its last filled and first empty levels, wherever in the film they lie. The crystal's edges are those of the bulk, placed by the mean potential at the middle layers' cations, so they leave out surface states and confinement.", "the_film's_own_edges": {"r²SCAN+rVV10": {"top": {"ionisation_energy": 4.73, "electron_affinity": 0.65}, "bottom": {"ionisation_energy": 4.73, "electron_affinity": 0.65}, "gap": 4.08}, "one-shot HSE06": {"top": {"ionisation_energy": 5.3, "electron_affinity": 0.71}, "bottom": {"ionisation_energy": 5.3, "electron_affinity": 0.71}, "gap": 4.6}}, "the_crystal's_edges": {"r²SCAN+rVV10": {"top": {"ionisation_energy": 4.67, "electron_affinity": -0.25}, "bottom": {"ionisation_energy": 4.67, "electron_affinity": -0.25}, "gap": 4.92}, "one-shot HSE06": {"top": {"ionisation_energy": 5.23, "electron_affinity": -0.36}, "bottom": {"ionisation_energy": 5.23, "electron_affinity": -0.36}, "gap": 5.6}}, "change_in_the_crystal's_ionisation_energy_from_the_bare_film_as_the_faces'_mean": {"r²SCAN+rVV10": -1.55, "one-shot HSE06": -1.55, "methods_agree_on_the_sign": "yes"}}, "r²SCAN+rVV10_structure": {"about": "Coordinations are Hoppe's effective ones, with their weighted bond lengths. An anion's charge is Bader's, with its hydrogens'. A face's anions are those down to 1.2 Å under its outer layer of cations.", "space_group_within_0.05_A": "P2_1", "its_cut_leaves_two_like_faces": true, "the_crystal": {"coordination": 4.0, "bond_A": 1.888, "bader_charge_e": 2.41, "anions": ["2 N on 4 cations at 1.89 Å, -2.41 e"]}, "layers_of_cations_from_the_top": {"coordination": [4.3, 4.0, 4.0, 4.0, 4.0, 4.0, 4.0, 4.0, 4.0, 4.3], "bond_A": [1.835, 1.863, 1.896, 1.887, 1.888, 1.888, 1.887, 1.896, 1.863, 1.834], "bader_charge_e": [2.47, 2.43, 2.41, 2.42, 2.42, 2.42, 2.42, 2.41, 2.43, 2.47]}, "spacings_between_them_A": [1.614, 1.528, 1.568, 1.543, 1.557, 1.543, 1.567, 1.528, 1.611], "their_changes_from_the_crystal's_percent": [4.1, -1.5, 1.1, -0.5, 0.4, -0.5, 1.1, -1.5, 3.9], "each_face's_anions_and_any_foreign_ones_inside": {"top": ["1 NH3 on 0 cations, +0.01 e", "1 NH3 on 1 cation at 2.11 Å, +0.00 e", "2 O on 3 cations at 1.81 Å, -1.69 e", "2 OH on 1 cation at 1.76 Å, -0.83 e"], "bottom": ["1 NH3 on 0 cations, +0.01 e", "1 NH3 on 1 cation at 2.11 Å, +0.00 e", "2 O on 3 cations at 1.81 Å, -1.69 e", "2 OH on 1 cation at 1.76 Å, -0.83 e"]}, "cell_A": [[4.97, 0.0, 0.0], [0.0, 5.372, 0.0], [0.0, 0.0, 36.7]], "fractional_positions": {"H": "0.6284 0.7171 0.8092; 0.3306 0.6037 0.8021; 0.5574 0.5736 0.7710; 0.1814 0.9289 0.7613; 0.8506 0.9529 0.7595; 0.0383 0.1875 0.7462; 0.3103 0.4195 0.7289; 0.8103 0.4665 0.7241; 0.3105 0.0330 0.2755; 0.8096 0.0804 0.2708; 0.5386 0.3129 0.2534; 0.3498 0.5468 0.2402; 0.6804 0.5721 0.2382; 0.0523 0.9292 0.2286; 0.8308 0.8955 0.1968; 0.1306 0.7836 0.1908", "N": "0.4843 0.6959 0.7898; 0.0246 0.9987 0.7464; 0.8752 0.6601 0.6494; 0.3720 0.3341 0.6477; 0.3748 0.8318 0.6056; 0.8745 0.1650 0.6047; 0.8747 0.6660 0.5635; 0.3742 0.3330 0.5631; 0.3746 0.8328 0.5208; 0.8742 0.1659 0.5207; 0.3742 0.3332 0.4788; 0.8746 0.6663 0.4787; 0.8742 0.1662 0.4365; 0.3748 0.8331 0.4360; 0.3746 0.3341 0.3948; 0.8749 0.6674 0.3939; 0.8721 0.1652 0.3518; 0.3753 0.8393 0.3502; 0.5242 0.5016 0.2532; 0.9831 0.8053 0.2097", "O": "0.4762 0.3207 0.7282; 0.9828 0.5520 0.7235; 0.3676 0.8528 0.6850; 0.8569 0.1190 0.6807; 0.3571 0.3806 0.3188; 0.8677 0.6468 0.3145; 0.4834 0.9483 0.2762; 0.9760 0.1787 0.2714", "Al": "0.0098 0.8206 0.6953; 0.5065 0.1599 0.6874; 0.4973 0.6648 0.6475; 0.9929 0.3297 0.6472; 0.9910 0.8302 0.6065; 0.4930 0.1654 0.6050; 0.4928 0.6662 0.5631; 0.9925 0.3325 0.5629; 0.9926 0.8327 0.5211; 0.4929 0.1661 0.5208; 0.9930 0.3330 0.4787; 0.4926 0.6664 0.4784; 0.4926 0.1667 0.4366; 0.9929 0.8329 0.4364; 0.9931 0.3338 0.3946; 0.4911 0.6690 0.3930; 0.4930 0.1695 0.3523; 0.9974 0.8346 0.3520; 0.0067 0.3398 0.3122; 0.5098 0.6790 0.3043"}}, "notes_on_the_results": {"doubts": ["Some of its molecules are on no cation, and can turn at little cost, so its levels and the vacuum's step are those of just one of many nearly tied arrangements."]}, "run_times": ["a crystal's r²SCAN+rVV10 relaxation in VASP, with steps from PET-MAD (4 atoms): 162 s on 8 vCPUs (AMD EPYC).", "a search of the faces with the learned potential PET-MAD, 6 runs (40 to 64 atoms): 148 to 995 s each on 16 vCPUs (AMD EPYC, Intel Xeon).", "a film's r²SCAN+rVV10 relaxation in VASP, with steps from PET-MAD (40 atoms): 504 s on 16 vCPUs (AMD EPYC).", "a film's r²SCAN+rVV10 relaxation in VASP, with steps from PET-MAD, 9 runs (64 atoms): 407 to 2,124 s each on 32 vCPUs (AMD EPYC, Intel Xeon).", "relaxations with the learned potential PET-MAD, 5 runs (64 atoms): 46 to 79 s each on 8 vCPUs (AMD EPYC, Intel Xeon).", "a film's single points in VASP, in r²SCAN+rVV10, r²SCAN, PBEsol and the LDA, with Bader's charges by critic2 (64 atoms): 651 s on 32 vCPUs (Intel Xeon).", "a film's one-shot HSE06 single point in VASP, after one in r²SCAN+rVV10 (64 atoms): 1,062 s on 32 vCPUs (AMD EPYC).", "a crystal's single points in VASP, in r²SCAN+rVV10, r²SCAN, PBEsol and the LDA, with Bader's charges by critic2, 2 runs (4 atoms): 127 to 229 s each on 8 vCPUs (AMD EPYC, Intel Xeon).", "a crystal's one-shot HSE06 single point in VASP, after one in r²SCAN+rVV10, 2 runs (4 atoms): 73 to 125 s each on 8 vCPUs (AMD EPYC, Intel Xeon).", "a film's single points in VASP, in r²SCAN+rVV10, r²SCAN, PBEsol and the LDA, with Bader's charges by critic2 (40 atoms): 481 s on 16 vCPUs (AMD EPYC).", "a film's one-shot HSE06 single point in VASP, after one in r²SCAN+rVV10 (40 atoms): 622 s on 16 vCPUs (AMD EPYC).", "a molecule's r²SCAN+rVV10 relaxation in VASP, and its single points in the other functionals (3 atoms): 457 s on 16 vCPUs (AMD EPYC)."]}